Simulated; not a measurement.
{"material": "amorphous SiO₂/largely crystalline HfO₂ with an oxide layer of 50% Nb and 50% Tm, at 10.9×10¹⁴ cations/cm²", "family": "thinner and thicker dipole layers between amorphous silica and largely crystalline hafnia", "design": {"dopant": "Nb", "codopant": "Tm", "share": 50, "cations": 12}, "added_cations_1e14_per_cm2": {"Nb": 5.44, "Tm": 5.44}, "method": "Learned potentials made this structure. NEP89 quenched the two films, and PET-MAD relaxed them, and then, with every mass set to 25 u, melted the middle of the stack at 5000 K, held it at 3200 K for 4.5 ps, cooled it to 1400 K in 9 ps and then to 100 K, and relaxed it. r²SCAN in our DFT code at 500 eV (PAW, Γ point, dipole correction) then relaxed it for up to 12 steps, towards 0.12 eV/Å. Atoms tagged 0 stayed where the potentials put them, and those tagged 2 moved as one body. The undoped stacks' and crystalline oxides' values were calculated beforehand in our DFT code, with the same PAW files. A threshold shift is the vacuum step of a blank, which is the same stack with a layer of HfO₂, less this stack's. The learned potential is poor for open 4f shells, so it melted Lu in place of Tm, and only the DFT relaxation tells the two apart. There Tm is trivalent, with its 4f electrons held in the core, so their levels are left out of the gap. The blank's layer has as many cations as this one. What HSE06 adds to the blank is taken from a blank with eight. No cell was tested for whether bonds still join the silica to the hafnia.", "check_against_measurements": "At this dose the method failed its check. With La, Al and Y, mean shifts from the blank were 0.37 V off, where predicting no shift gives 0.29, though the three came out in the measured order. From the stack with no layer, which wasn't the check's zero, they were 0.20 V off. The measured values were interpolated or scaled from other doses, and the other elements and quantities are unchecked at this one. No measured shift was compared for Nb. No measured shift was compared for Tm.", "limits": "There is no silicon channel, gate metal or fixed charge, and the layer was put at the interface by hand. The potentials have no explicit long-range electrostatics. PET-MAD's energies favour large dipoles more than r²SCAN's do, so it probably exaggerates differences between layers. The slab's free faces can set its gap. The melt's height is fixed by an assumed volume for each oxide, which the added thickness mostly repeats.", "note": "This is one small glass. Its step scatters from glass to glass by 0.6 to 1.2 V, depending on the layer, so only the mean of many is a prediction. A state's shares are as our DFT code divides it among the atoms, and another division would give other shares.", "caution": "Some of these results are doubtful; see the notes after them.", "zero_of_the_shifts": "The blank only adds HfO₂ to HfO₂, which should shift nothing, yet its vacuum step lies 0.41 ± 0.05 V from that of the stack with no layer, for an unknown cause. So the zero of these shifts is unsure by about that much, and those from the blank were mostly more negative than the measured ones. This layer's mean shift is negative from the blank and positive from the stack with no layer, so the calculation doesn't show which way it moves a threshold.", "threshold_shift_of_all_cells_V": {"mean": -0.107, "standard_error": 0.078, "cells": 128, "mean_from_the_stack_with_no_layer": 0.303}, "r2SCAN": {"vacuum_step_hafnia_less_silica_eV": -0.902, "slab_gap_eV": 2.912, "highest_filled_state_shares": {"Si": 0.0, "O": 0.96, "Hf": 0.03, "Nb": 0.01, "Tm": 0.0}, "lowest_empty_state_shares": {"Si": 0.0, "O": 0.37, "Hf": 0.07, "Nb": 0.55, "Tm": 0.01}, "threshold_shift_V": -0.851, "largest_force_left_eV_per_angstrom": 0.105, "dopants": {"Nb": {"effective_coordination_number": 4.63, "oxygen_bond_angstrom": 1.924, "share_of_its_oxygens_on_Si": 0.19, "share_of_its_oxygens_on_Hf": 0.46}, "Tm": {"effective_coordination_number": 5.4, "oxygen_bond_angstrom": 2.217, "share_of_its_oxygens_on_Si": 0.4, "share_of_its_oxygens_on_Hf": 0.33}}, "Si_O_Si_bridges": 41, "oxygens_on_one_Si": 14, "O_O_bonds": 0}, "structure_from_the_learned_potentials": {"cell_angstrom": [10.5, 10.5, 31.0], "elements": "Si O O O O O O O O O Si O Si O O Si Si Si O O O O Si O O O O O Si O O Si O O O Si Si O O O O O O O O Si O Si O O Si Si Si O Si Si Si Si O O Si O O Si O O O Si O O Si O O O Hf Hf Hf O O Hf Hf O O O O Hf O O O Hf O O Hf O O O Hf O O Hf Hf Hf O Hf O O O O Hf O Hf O O O Hf Hf O O O O Hf O Hf O Hf O O O O Hf O O O O O O O Hf O O O O Hf Hf O O O Nb Nb O O O O Tm Nb O O O O O Nb O Nb O O O Tm Tm O O O O Tm O O Nb Tm Tm O O", "tags": "101111111000101100001001001001001111110001001000101111111000110011000111211211111111222211121212121221211221222221112122212122121222112111211222111111111111111111111111111111111111", "positions_angstrom": [[4.668, 4.16, 12.214], [1.604, 3.578, 8.651], [8.984, 1.711, 9.53], [10.007, 4.419, 10.311], [8.19, 4.789, 11.973], [7.997, 9.759, 9.946], [7.038, 1.166, 11.645], [5.196, 4.739, 10.73], [5.437, 9.76, 10.747], [5.848, 6.997, 9.014], [1.526, 3.075, 7.118], [8.261, 9.441, 5.387], [7.087, 8.248, 13.703], [1.726, 1.472, 7.053], [10.002, 6.722, 11.872], [0.415, 7.706, 12.794], [8.939, 3.014, 6.033], [4.393, 4.19, 7.06], [9.164, 0.213, 7.51], [5.529, 4.785, 6.002], [3.672, 1.254, 10.14], [5.599, 0.946, 6.216], [9.341, 0.075, 5.893], [0.142, 9.267, 12.628], [7.541, 5.536, 7.572], [2.897, 3.779, 6.455], [3.856, 2.739, 12.203], [0.413, 10.182, 5.631], [8.28, 0.438, 8.831], [1.966, 7.432, 12.186], [4.138, 5.215, 8.293], [7.196, 8.347, 6.019], [1.885, 5.248, 10.616], [7.419, 9.139, 12.414], [0.524, 10.205, 10.266], [0.515, 0.158, 11.868], [1.482, 9.206, 9.452], [3.697, 5.234, 12.898], [1.435, 9.415, 7.871], [3.192, 10.084, 5.983], [8.231, 4.339, 5.33], [9.995, 1.288, 12.273], [5.116, 2.912, 7.756], [6.744, 0.899, 8.546], [8.356, 6.533, 9.805], [7.1, 5.345, 6.012], [7.702, 2.66, 7.057], [7.386, 6.855, 8.515], [2.962, 9.314, 10.091], [7.171, 6.848, 5.332], [1.074, 3.973, 10.102], [4.788, 5.892, 9.624], [2.803, 1.818, 11.402], [5.845, 3.853, 13.293], [4.236, 10.265, 9.792], [9.111, 5.681, 10.982], [6.983, 10.143, 11.198], [1.708, 10.411, 6.614], [7.702, 8.119, 7.549], [9.097, 1.572, 5.242], [4.494, 6.294, 16.379], [5.428, 5.05, 15.868], [4.488, 10.1, 8.212], [6.295, 1.896, 7.354], [1.192, 7.605, 9.677], [2.087, 0.597, 12.207], [5.653, 8.899, 6.037], [4.717, 10.113, 6.602], [10.487, 3.394, 6.544], [1.517, 2.734, 11.007], [2.177, 6.8, 10.667], [3.781, 6.882, 10.456], [4.699, 6.023, 25.758], [3.315, 5.898, 17.4], [3.988, 7.149, 21.279], [6.138, 9.526, 24.232], [1.664, 4.199, 21.256], [3.536, 3.001, 21.109], [4.458, 8.789, 19.885], [0.751, 0.653, 21.106], [0.2, 7.582, 21.226], [5.996, 1.582, 16.702], [7.204, 4.628, 20.576], [2.218, 7.372, 20.376], [2.257, 6.025, 25.707], [0.887, 2.525, 24.226], [9.949, 9.525, 25.758], [5.023, 0.776, 23.94], [6.57, 9.563, 22.088], [2.123, 3.07, 17.948], [0.918, 5.874, 22.136], [10.272, 7.775, 23.944], [7.443, 1.038, 21.457], [5.024, 7.774, 23.945], [7.154, 7.364, 19.56], [10.273, 4.276, 23.942], [2.898, 9.972, 18.976], [2.257, 2.526, 25.7], [9.616, 5.091, 14.809], [8.803, 4.274, 25.335], [6.14, 2.525, 24.236], [8.738, 4.371, 21.798], [9.949, 6.025, 25.758], [7.505, 7.748, 21.635], [3.183, 3.17, 16.332], [5.023, 4.274, 23.944], [2.299, 0.773, 23.744], [5.697, 7.078, 17.292], [0.888, 6.026, 24.232], [2.257, 9.529, 25.705], [3.551, 4.273, 25.332], [7.508, 2.528, 25.714], [7.551, 4.271, 23.751], [4.895, 6.147, 19.829], [5.164, 4.414, 21.03], [5.589, 1.783, 18.727], [7.551, 0.78, 23.751], [8.58, 2.443, 22.151], [7.55, 7.775, 23.75], [4.698, 9.524, 25.756], [3.551, 0.773, 25.33], [5.327, 0.761, 20.444], [6.137, 6.024, 24.234], [8.362, 3.736, 18.143], [3.552, 7.773, 25.333], [7.508, 9.528, 25.705], [8.348, 5.853, 16.802], [2.301, 4.277, 23.746], [0.727, 9.395, 22.116], [8.802, 7.774, 25.334], [9.951, 2.524, 25.755], [10.272, 0.774, 23.94], [5.316, 3.684, 19.028], [0.891, 2.068, 19.424], [4.698, 2.522, 25.758], [2.792, 0.164, 20.935], [5.9, 2.489, 22.137], [4.075, 1.316, 21.892], [7.508, 6.026, 25.707], [3.398, 1.396, 18.435], [8.988, 6.44, 21.895], [2.3, 7.775, 23.75], [0.888, 9.525, 24.23], [8.803, 0.774, 25.335], [6.49, 9.231, 14.886], [2.025, 4.676, 19.244], [3.466, 5.354, 21.755], [5.435, 10.411, 15.934], [5.852, 8.391, 18.65], [7.426, 1.888, 19.564], [0.009, 7.281, 19.238], [5.941, 6.307, 22.124], [4.427, 0.772, 14.782], [7.416, 5.211, 13.972], [9.755, 7.027, 15.81], [0.2, 3.163, 17.166], [0.59, 6.202, 16.928], [6.078, 7.049, 13.252], [0.503, 7.408, 14.361], [10.166, 4.07, 20.517], [9.137, 4.062, 16.317], [4.514, 9.673, 17.4], [1.756, 6.672, 18.391], [9.337, 0.737, 20.412], [9.434, 8.513, 16.759], [8.996, 8.764, 20.82], [3.961, 7.176, 13.246], [4.945, 3.038, 15.259], [3.974, 7.312, 15.258], [7.736, 3.386, 15.361], [8.282, 7.358, 14.341], [9.325, 0.923, 17.767], [8.605, 2.473, 11.362], [6.997, 9.76, 18.291], [0.932, 9.97, 19.342], [9.449, 2.245, 18.937], [6.882, 5.324, 18.519], [9.396, 9.395, 18.744], [1.108, 2.412, 22.122], [2.313, 8.326, 17.87]]}, "structure_after_r2SCAN": {"cell_angstrom": [10.5, 10.5, 31.0], "elements": "Si O O O O O O O O O Si O Si O O Si Si Si O O O O Si O O O O O Si O O Si O O O Si Si O O O O O O O O Si O Si O O Si Si Si O Si Si Si Si O O Si O O Si O O O Si O O Si O O O Hf Hf Hf O O Hf Hf O O O O Hf O O O Hf O O Hf O O O Hf O O Hf Hf Hf O Hf O O O O Hf O Hf O O O Hf Hf O O O O Hf O Hf O Hf O O O O Hf O O O O O O O Hf O O O O Hf Hf O O O Nb Nb O O O O Tm Nb O O O O O Nb O Nb O O O Tm Tm O O O O Tm O O Nb Tm Tm O O", "tags": "101111111000101100001001001001001111110001001000101111111000110011000111211211111111222211121212121221211221222221112122212122121222112111211222111111111111111111111111111111111111", "positions_angstrom": [[4.687, 4.12, 12.122], [1.604, 3.578, 8.651], [8.966, 1.686, 9.585], [10.006, 4.404, 10.257], [8.181, 4.775, 11.917], [7.99, 9.71, 9.87], [7.01, 1.052, 11.646], [5.206, 4.676, 10.638], [5.425, 9.67, 10.728], [5.848, 6.997, 9.014], [1.526, 3.075, 7.118], [8.261, 9.441, 5.387], [7.231, 8.102, 13.554], [1.726, 1.472, 7.053], [10.055, 6.68, 11.775], [0.45, 7.621, 12.747], [8.939, 3.014, 6.033], [4.393, 4.19, 7.06], [9.164, 0.213, 7.51], [5.529, 4.785, 6.002], [3.672, 1.211, 10.174], [5.599, 0.946, 6.216], [9.341, 0.075, 5.893], [0.16, 9.189, 12.686], [7.541, 5.536, 7.572], [2.897, 3.779, 6.455], [3.784, 2.739, 12.213], [0.413, 10.182, 5.631], [8.28, 0.438, 8.831], [1.983, 7.411, 12.101], [4.138, 5.215, 8.293], [7.196, 8.347, 6.019], [1.909, 5.184, 10.629], [7.501, 9.005, 12.268], [0.501, 10.093, 10.296], [0.493, 0.072, 11.892], [1.475, 9.145, 9.442], [3.811, 5.247, 12.833], [1.435, 9.415, 7.871], [3.192, 10.084, 5.983], [8.231, 4.339, 5.33], [9.958, 1.193, 12.287], [5.116, 2.912, 7.756], [6.744, 0.899, 8.546], [8.361, 6.529, 9.786], [7.1, 5.345, 6.012], [7.702, 2.66, 7.057], [7.386, 6.855, 8.515], [2.954, 9.272, 10.08], [7.171, 6.848, 5.332], [1.059, 3.938, 10.1], [4.806, 5.876, 9.599], [2.761, 1.775, 11.408], [5.925, 3.708, 13.073], [4.225, 10.226, 9.793], [9.112, 5.648, 10.94], [6.989, 10.049, 11.136], [1.708, 10.411, 6.614], [7.702, 8.119, 7.549], [9.097, 1.572, 5.242], [4.594, 6.152, 16.1], [5.486, 4.883, 15.55], [4.488, 10.1, 8.212], [6.295, 1.896, 7.354], [1.223, 7.529, 9.586], [2.056, 0.554, 12.216], [5.653, 8.899, 6.037], [4.717, 10.113, 6.602], [10.487, 3.394, 6.544], [1.471, 2.67, 10.981], [2.178, 6.74, 10.612], [3.79, 6.845, 10.435], [4.816, 5.822, 25.446], [3.391, 5.741, 17.083], [4.119, 6.92, 20.967], [6.254, 9.325, 23.919], [1.777, 3.98, 20.922], [3.633, 2.772, 20.785], [4.541, 8.572, 19.632], [0.83, 0.451, 20.808], [0.322, 7.378, 20.95], [6.022, 1.366, 16.429], [7.319, 4.425, 20.278], [2.332, 7.154, 20.056], [2.374, 5.824, 25.395], [1.004, 2.324, 23.914], [10.066, 9.323, 25.446], [5.14, 0.574, 23.628], [6.676, 9.345, 21.779], [2.197, 2.812, 17.642], [1.038, 5.651, 21.818], [10.388, 7.574, 23.631], [7.554, 0.827, 21.156], [5.141, 7.572, 23.632], [7.325, 7.166, 19.234], [10.39, 4.074, 23.63], [2.961, 9.729, 18.693], [2.374, 2.324, 25.387], [9.706, 4.825, 14.538], [8.92, 4.072, 25.023], [6.257, 2.323, 23.924], [8.858, 4.165, 21.49], [10.066, 5.823, 25.446], [7.625, 7.527, 21.33], [3.268, 2.954, 16.046], [5.14, 4.072, 23.632], [2.415, 0.571, 23.432], [5.818, 6.872, 17.023], [1.005, 5.824, 23.92], [2.374, 9.327, 25.392], [3.668, 4.071, 25.02], [7.625, 2.326, 25.402], [7.668, 4.069, 23.439], [5.048, 5.96, 19.508], [5.283, 4.172, 20.737], [5.675, 1.551, 18.46], [7.667, 0.579, 23.439], [8.684, 2.236, 21.844], [7.667, 7.573, 23.438], [4.815, 9.322, 25.443], [3.668, 0.572, 25.017], [5.421, 0.545, 20.172], [6.254, 5.822, 23.922], [8.481, 3.531, 17.805], [3.669, 7.572, 25.021], [7.624, 9.327, 25.392], [8.296, 5.541, 16.36], [2.418, 4.075, 23.433], [0.86, 9.195, 21.82], [8.919, 7.573, 25.022], [10.068, 2.322, 25.443], [10.388, 0.573, 23.628], [5.421, 3.461, 18.74], [0.96, 1.84, 19.137], [4.815, 2.321, 25.446], [2.875, -0.025, 20.63], [5.991, 2.303, 21.826], [4.152, 1.102, 21.602], [7.625, 5.824, 25.394], [3.47, 1.157, 18.151], [9.098, 6.226, 21.624], [2.417, 7.573, 23.437], [1.005, 9.324, 23.918], [8.92, 0.573, 25.022], [6.691, 9.072, 14.76], [2.13, 4.429, 18.917], [3.582, 5.125, 21.41], [5.492, 10.18, 15.699], [5.946, 8.177, 18.406], [7.517, 1.711, 19.263], [0.092, 7.086, 18.981], [6.031, 6.1, 21.816], [4.484, 0.481, 14.498], [7.37, 5.121, 13.961], [9.818, 6.736, 15.632], [0.285, 2.855, 16.838], [0.594, 5.856, 16.755], [6.17, 6.942, 13.138], [0.613, 7.198, 14.271], [10.263, 3.863, 20.193], [9.222, 3.726, 15.967], [4.597, 9.42, 17.172], [1.836, 6.458, 18.118], [9.409, 0.506, 20.111], [9.439, 8.205, 16.574], [9.121, 8.567, 20.595], [4.064, 7.225, 13.032], [4.995, 2.797, 14.943], [4.141, 7.287, 15.059], [7.789, 3.075, 15.041], [8.436, 7.192, 14.112], [9.379, 0.682, 17.47], [8.538, 2.43, 11.44], [7.055, 9.59, 18.095], [0.999, 9.755, 19.066], [9.525, 2.015, 18.617], [6.952, 5.108, 18.212], [9.45, 9.166, 18.505], [1.204, 2.213, 21.814], [2.326, 8.119, 17.554]]}, "notes_on_the_results": {"known_limit": "Where our DFT code holds a lanthanide's 4f shell in the core, it uses pslibrary's PAW files with an added f projector. That projector was set by agreement with VASP, so a repeat in VASP isn't wholly independent. "}, "run_times": ["melt and quench of 2 cells with the learned potential PET-MAD, 64 runs (180 atoms): 2,581 to 5,042 s each on 4 vCPUs (AMD EPYC, Intel Xeon).", "r²SCAN relaxation in our DFT code, 128 runs (180 atoms): 157 to 736 s each on 16 vCPUs (AMD EPYC, Intel Xeon).", "HSE06 single point in our DFT code, 4 runs (180 atoms): 952 to 1,019 s each on 16 vCPUs (AMD EPYC)."]}